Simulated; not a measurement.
{"formula": "YHfIn", "space_group": "P4/nmm", "property": "a calculation that gave no result", "of": {"calculation": "the spins' linear response", "settings": {"transition": "Néel", "functional": "r2SCAN"}}, "method": {"name": "the spins' linear response, for the crystal as relaxed in r²SCAN", "program": "dft"}, "caution": "The crystal's structure or ground state is in some doubt; see the notes after the results.", "structure": {"origin_choice": 2, "cell": {"a": 4.375, "c": 8.239}, "sites": [["Y", "2c", 0.25, 0.25, 0.3389], ["Hf", "2a", 0.75, 0.25, 0], ["In", "2c", 0.25, 0.25, 0.738]], "relaxed_in": "r²SCAN", "starting_structure": "a calculated one from the Alexandria database"}, "ground_state": {"method": "r²SCAN", "program": "dft", "energy_above_hull_meV_per_atom": 72, "magnetic_order": "antiferromagnetic"}, "notes_on_the_results": {"notes": ["The calculation in r²SCAN gave no ordering temperature. On the response's finer mesh some of its spins lose over half of their moment, which makes it another magnetic state, so there are no values.", "The remaining notes are on the crystal's structure and ground state.", "DFT often gives a metal weak moments that the real one lacks, so this one's may not be real."]}, "run_times": {"this_calculation": ["r²SCAN single point (12 atoms, 50 k-points, spin-polarised, light settings): 15 s on 4 vCPUs (Intel Xeon).", "r²SCAN single point with exchange couplings (12 atoms, 363 k-points, spin-polarised): 69 min on 16 vCPUs (Intel Xeon).", "Together these used 19 vCPU-hours."]}}